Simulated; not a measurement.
{"formula": "Fr3(B12H12)Br", "space_group": "R-3m", "property": "band gap", "method": {"name": "HSE06, without phonons or spin–orbit coupling, but for the values that name the coupling", "program": "dft"}, "notes": ["The change that spin–orbit coupling makes to the gap is from HSE06 made self-consistent with it.", "Coordinates of k are in the reciprocal axes of the conventional cell.", "The remaining notes are on the crystal's structure and ground state.", "Nearly all the compounds of Fr from which the hull is built are copies of like elements' compounds, so a missing competing phase is likelier than usual."], "structure": {"cell": {"a": 10.648, "c": 12.07}, "sites": [["Fr", "9d", 0.5, 0, 0.5], ["B", "18h", 0.0556, 0.9444, 0.3887], ["B", "18h", 0.0899, 0.9101, 0.5264], ["H", "18h", 0.0954, 0.9046, 0.3105], ["H", "18h", 0.1538, 0.8462, 0.5458], ["Br", "3a", 0, 0, 0]], "relaxed_in": "r²SCAN", "starting_structure": "a guess, made by putting other elements into another crystal's structure, with its cell estimated from like compounds, by learned potentials and a fit to DFT's volumes"}, "values": {"band_gap_eV": 5.66, "gap_type": "direct", "valence_top_at": "Γ", "conduction_bottom_at": "Γ", "least_direct_gap_eV": 5.66, "band_gap_with_spin_orbit_eV": 5.51, "least_direct_gap_with_spin_orbit_eV": 5.51}, "ground_state": {"method": "r²SCAN", "program": "dft", "energy_above_hull_meV_per_atom": 0, "band_gap_eV": 5.03, "band_gap_with_spin_orbit_eV": 4.91, "magnetic_order": "none"}, "notes_on_the_results": {"notes": ["The valence bands are as high at the zone-boundary point k = (0.5, 0, 0.5), to within 0.01 eV."], "on_the_method": {"known_error": "In our tests on ten ionic halides to which it gave 4 to 6 eV, HSE06 was 1.1 to 2.6 eV narrower than the measured band gap."}}, "run_times": {"this_property": ["HSE06 single point with band energies, 2 runs (28 atoms, 3×3×3 k-mesh): 24 s (bands at 3 k-points) and 24 s (bands at 1 k-point) on 32 vCPUs (Intel Xeon).", "HSE06+SOC single point with band energies (28 atoms, 3×3×3 k-mesh, bands at 1 k-point): 46 min on 32 vCPUs (Intel Xeon).", "Together these used 25 vCPU-hours."]}}